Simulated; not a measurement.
{"series": "On fluorinated α-Al₂O₃(0001), with 15.3 F per nm², one Al atom takes 1 of an anionic ligand in exchange for the surface's halide", "what_changes": "the ligand", "about": "These values are gathered from the members' own records, and the series may have further members that aren't given here. A pair of members is compared in the methods that have both. The methods disagree on it if two put it in opposite orders, each by more than any stated margin, and it's otherwise too close to tell if one is within that margin. Signs are counted likewise. A percentage is null where the mean size is within the margin. Agreement between methods doesn't show that they're right.", "quantities": [{"quantity": "the energy to take up the last ligand from its acid, in eV", "methods_and_checks": ["A model of a step in thermal atomic layer etching. Materials and reagents are varied systematically, so this pair needn't be a known or workable etch. Each value is the energy of its equation's right side less the left, so a large positive one is a very unfavourable step. What isn't in square brackets is a gas. Each gas is the one written molecule, though some would condense or form dimers, as those of Al and Ga do strongly. Plane-wave PAW DFT, with no zero-point terms. Learned potentials proposed the structures, r²SCAN+rVV10 converged them, and any other method is a single point on those. RPBE has no dispersion term, so can put a state that dispersion binds, as it does a large adsorbed molecule, far too high. This sort missed our check against the temperatures at which chlorosilanes and TiCl₄ begin to etch fluoride powders, which tests only an order. Over 17 cases, the energy of an atom's whole removal from one flat face in r²SCAN+rVV10 put 28 of 38 like pairs (74%) in the measured order, where the mark was 75% and chance gives 50%. Those cases rest on seven slabs, and no other ligand or sort of surface was tested. With two or more ligands on the atom, one search alone can miss a far lower form. "], "members": [{"member": "Br", "note": "[surface] + HBr → [Al with 1 Br] + HF. Its own record lists a doubt.", "r²SCAN+rVV10": 1.44, "HSE06-D3(BJ)": 1.17, "rev-vdW-DF2": 1.4, "RPBE": 1.62, "ωB97M-V": 1.33}, {"member": "CF₃COO", "note": "[surface] + CF₃COOH → [Al with 1 CF₃COO] + HF. Its own record lists a doubt.", "r²SCAN+rVV10": 0.84, "HSE06-D3(BJ)": 0.81, "rev-vdW-DF2": 0.87, "RPBE": 1.44, "ωB97M-V": 0.74}, {"member": "CH₃", "note": "[surface] + CH₄ → [Al with 1 CH₃] + HF. Its own record lists a doubt.", "r²SCAN+rVV10": 3.02, "HSE06-D3(BJ)": 2.79, "rev-vdW-DF2": 2.86, "RPBE": 3.03, "ωB97M-V": 2.91}, {"member": "CH₃COO", "note": "[surface] + CH₃COOH → [Al with 1 CH₃COO] + HF. Its own record lists a doubt.", "r²SCAN+rVV10": 0.68, "HSE06-D3(BJ)": 0.6, "rev-vdW-DF2": 0.67, "RPBE": 1.18, "ωB97M-V": 0.58}, {"member": "Cl", "note": "[surface] + HCl → [Al with 1 Cl] + HF. Its own record lists a doubt.", "r²SCAN+rVV10": 1.15, "HSE06-D3(BJ)": 0.95, "rev-vdW-DF2": 1.1, "RPBE": 1.3, "ωB97M-V": 1.07}, {"member": "C₂H₅", "note": "[surface] + C₂H₆ → [Al with 1 C₂H₅] + HF. Its own record lists a doubt.", "r²SCAN+rVV10": 3.27, "HSE06-D3(BJ)": 3.04, "rev-vdW-DF2": 3.11, "RPBE": 3.45, "ωB97M-V": 3.15}, {"member": "H", "note": "[surface] + H₂ → [Al with 1 H] + HF. Its own record lists a doubt.", "r²SCAN+rVV10": 2.21, "HSE06-D3(BJ)": 1.92, "rev-vdW-DF2": 1.99, "RPBE": 1.68, "ωB97M-V": 2.11}, {"member": "HCOO", "note": "[surface] + HCOOH → [Al with 1 HCOO] + HF. Its own record lists a doubt.", "r²SCAN+rVV10": 0.62, "HSE06-D3(BJ)": 0.54, "rev-vdW-DF2": 0.61, "RPBE": 0.95, "ωB97M-V": 0.54}, {"member": "I", "note": "[surface] + HI → [Al with 1 I] + HF. Its own record lists a doubt.", "r²SCAN+rVV10": 1.92, "HSE06-D3(BJ)": 1.54, "rev-vdW-DF2": 1.84, "RPBE": 2.09, "ωB97M-V": 1.78}, {"member": "Me₂amd", "note": "[surface] + H(Me₂amd) → [Al with 1 Me₂amd] + HF. With 1 Me₂amd, 1 of the surface's own O has changed site. That state's energy includes this, on which the methods can differ much. With 1 Me₂amd, the Al atom has moved 2.5 Å from its site, and is already partly removed. Me₂amd is N,N'-dimethylacetamidinate. Its own record lists a doubt.", "r²SCAN+rVV10": 1.94, "HSE06-D3(BJ)": 1.79, "rev-vdW-DF2": 1.62, "RPBE": 1.49, "ωB97M-V": 1.81}, {"member": "NH₂", "note": "[surface] + NH₃ → [Al with 1 NH₂] + HF. Its own record lists a doubt.", "r²SCAN+rVV10": 0.81, "HSE06-D3(BJ)": 0.63, "rev-vdW-DF2": 0.72, "RPBE": 0.92, "ωB97M-V": 0.72}, {"member": "NMe₂", "note": "[surface] + HNMe₂ → [Al with 1 NMe₂] + HF. NMe₂ is dimethylamide. Its own record lists a doubt.", "r²SCAN+rVV10": 2.0, "HSE06-D3(BJ)": 1.82, "rev-vdW-DF2": 1.97, "RPBE": 2.78, "ωB97M-V": 1.87}, {"member": "OCH₃", "note": "[surface] + CH₃OH → [Al with 1 OCH₃] + HF. Its own record lists a doubt.", "r²SCAN+rVV10": 0.16, "HSE06-D3(BJ)": 0.08, "rev-vdW-DF2": 0.12, "RPBE": 0.49, "ωB97M-V": 0.08}, {"member": "OH", "note": "[surface] + H₂O → [Al with 1 OH] + HF. Its own record lists a doubt.", "r²SCAN+rVV10": 0.29, "HSE06-D3(BJ)": 0.22, "rev-vdW-DF2": 0.27, "RPBE": 0.41, "ωB97M-V": 0.25}, {"member": "OiPr", "note": "[surface] + iPrOH → [Al with 1 OiPr] + HF. OiPr is isopropoxide. Its own record lists a doubt.", "r²SCAN+rVV10": 0.27, "HSE06-D3(BJ)": 0.15, "rev-vdW-DF2": 0.25, "RPBE": 0.93, "ωB97M-V": 0.15}, {"member": "SCH₃", "note": "[surface] + CH₃SH → [Al with 1 SCH₃] + HF. Its own record lists a doubt.", "r²SCAN+rVV10": 1.68, "HSE06-D3(BJ)": 1.36, "rev-vdW-DF2": 1.57, "RPBE": 1.97, "ωB97M-V": 1.58}, {"member": "acac", "note": "[surface] + Hacac → [Al with 1 acac] + HF. acac is acetylacetonate. Its own record lists a doubt.", "r²SCAN+rVV10": 1.21, "HSE06-D3(BJ)": 1.0, "rev-vdW-DF2": 1.19, "RPBE": 1.79, "ωB97M-V": 0.94}, {"member": "acnac", "note": "[surface] + Hacnac → [Al with 1 acnac] + HF. With 1 acnac, 1 of the surface's own O has changed site. That state's energy includes this, on which the methods can differ much. With 1 acnac, the Al atom has moved 2.5 Å from its site, and is already partly removed. acnac is 4-iminopent-2-en-2-olate. Its own record lists a doubt.", "r²SCAN+rVV10": 1.45, "HSE06-D3(BJ)": 1.37, "rev-vdW-DF2": 1.21, "RPBE": 1.1, "ωB97M-V": 1.32}, {"member": "dmae", "note": "[surface] + Hdmae → [Al with 1 dmae] + HF. dmae is 2-dimethylaminoethoxide. Its own record lists a doubt.", "r²SCAN+rVV10": 0.09, "HSE06-D3(BJ)": -0.03, "rev-vdW-DF2": 0.09, "RPBE": 0.9, "ωB97M-V": -0.05}, {"member": "hfac", "note": "[surface] + Hhfac → [Al with 1 hfac] + HF. hfac is hexafluoroacetylacetonate. Its own record lists a doubt.", "r²SCAN+rVV10": 1.45, "HSE06-D3(BJ)": 1.32, "rev-vdW-DF2": 1.5, "RPBE": 2.27, "ωB97M-V": 1.18}], "agreement": {"margin": 0.03, "all methods but RPBE": {"on_each_member's_sign": {"agree": 19, "disagree": 1}, "on_each_pair's_order": {"agree": 177, "disagree": 5, "too_close_to_tell": 8}}, "all methods": {"on_each_member's_sign": {"agree": 19, "disagree": 1}, "on_each_pair's_order": {"agree": 155, "disagree": 27, "too_close_to_tell": 8}}, "HSE06-D3(BJ) against r²SCAN+rVV10": {"on_each_member's_sign": {"agree": 19, "disagree": 0, "too_close_to_tell": 1}, "on_each_pair's_order": {"agree": 181, "disagree": 0, "too_close_to_tell": 9}, "mean_difference": -0.171, "mean_absolute_difference_as_percent_of_the_mean_size": 12.9, "mean_absolute_difference_in_changes_between_members_as_percent_of_their_mean_size": 10.6}, "rev-vdW-DF2 against r²SCAN+rVV10": {"on_each_member's_sign": {"agree": 20, "disagree": 0}, "on_each_pair's_order": {"agree": 181, "disagree": 0, "too_close_to_tell": 9}, "mean_difference": -0.077, "mean_absolute_difference_as_percent_of_the_mean_size": 6.4, "mean_absolute_difference_in_changes_between_members_as_percent_of_their_mean_size": 10.3}, "ωB97M-V against r²SCAN+rVV10": {"on_each_member's_sign": {"agree": 19, "disagree": 1}, "on_each_pair's_order": {"agree": 183, "disagree": 1, "too_close_to_tell": 6}, "mean_difference": -0.122, "mean_absolute_difference_as_percent_of_the_mean_size": 9.2, "mean_absolute_difference_in_changes_between_members_as_percent_of_their_mean_size": 5.3}, "RPBE against r²SCAN+rVV10": {"on_each_member's_sign": {"agree": 20, "disagree": 0}, "on_each_pair's_order": {"agree": 158, "disagree": 21, "too_close_to_tell": 11}, "mean_difference": 0.265, "mean_absolute_difference_as_percent_of_the_mean_size": 30.0, "mean_absolute_difference_in_changes_between_members_as_percent_of_their_mean_size": 43.7}}}, {"quantity": "the energy for the atom to leave with its ligands, in eV", "methods_and_checks": ["A model of a step in thermal atomic layer etching. Materials and reagents are varied systematically, so this pair needn't be a known or workable etch. Each value is the energy of its equation's right side less the left, so a large positive one is a very unfavourable step. What isn't in square brackets is a gas. Each gas is the one written molecule, though some would condense or form dimers, as those of Al and Ga do strongly. Plane-wave PAW DFT, with no zero-point terms. Learned potentials proposed the structures, r²SCAN+rVV10 converged them, and any other method is a single point on those. RPBE has no dispersion term, so can put a state that dispersion binds, as it does a large adsorbed molecule, far too high. This sort missed our check against the temperatures at which chlorosilanes and TiCl₄ begin to etch fluoride powders, which tests only an order. Over 17 cases, the energy of an atom's whole removal from one flat face in r²SCAN+rVV10 put 28 of 38 like pairs (74%) in the measured order, where the mark was 75% and chance gives 50%. Those cases rest on seven slabs, and no other ligand or sort of surface was tested. With two or more ligands on the atom, one search alone can miss a far lower form. "], "members": [{"member": "Br", "note": "[Al with 1 Br] → [vacancy] + AlF₂Br. Its own record lists a doubt.", "r²SCAN+rVV10": 3.63, "HSE06-D3(BJ)": 3.57, "rev-vdW-DF2": 2.85, "RPBE": 1.02, "ωB97M-V": 3.55}, {"member": "CF₃COO", "note": "[Al with 1 CF₃COO] → [vacancy] + AlF₂(CF₃COO). Its own record lists a doubt.", "r²SCAN+rVV10": 3.78, "HSE06-D3(BJ)": 3.57, "rev-vdW-DF2": 2.98, "RPBE": 0.93, "ωB97M-V": 3.72}, {"member": "CH₃", "note": "[Al with 1 CH₃] → [vacancy] + AlF₂(CH₃). Its own record lists a doubt.", "r²SCAN+rVV10": 3.6, "HSE06-D3(BJ)": 3.44, "rev-vdW-DF2": 2.81, "RPBE": 1.05, "ωB97M-V": 3.45}, {"member": "CH₃COO", "note": "[Al with 1 CH₃COO] → [vacancy] + AlF₂(CH₃COO). Its own record lists a doubt.", "r²SCAN+rVV10": 3.67, "HSE06-D3(BJ)": 3.51, "rev-vdW-DF2": 2.93, "RPBE": 0.96, "ωB97M-V": 3.61}, {"member": "Cl", "note": "[Al with 1 Cl] → [vacancy] + AlF₂Cl. Its own record lists a doubt.", "r²SCAN+rVV10": 3.92, "HSE06-D3(BJ)": 3.81, "rev-vdW-DF2": 3.14, "RPBE": 1.35, "ωB97M-V": 3.81}, {"member": "C₂H₅", "note": "[Al with 1 C₂H₅] → [vacancy] + AlF₂(C₂H₅). Its own record lists a doubt.", "r²SCAN+rVV10": 3.46, "HSE06-D3(BJ)": 3.3, "rev-vdW-DF2": 2.66, "RPBE": 0.74, "ωB97M-V": 3.32}, {"member": "H", "note": "[Al with 1 H] → [vacancy] + AlHF₂. Its own record lists a doubt.", "r²SCAN+rVV10": 4.27, "HSE06-D3(BJ)": 4.12, "rev-vdW-DF2": 3.53, "RPBE": 2.19, "ωB97M-V": 4.07}, {"member": "HCOO", "note": "[Al with 1 HCOO] → [vacancy] + AlF₂(HCOO). Its own record lists a doubt.", "r²SCAN+rVV10": 3.88, "HSE06-D3(BJ)": 3.72, "rev-vdW-DF2": 3.13, "RPBE": 1.33, "ωB97M-V": 3.79}, {"member": "I", "note": "[Al with 1 I] → [vacancy] + AlF₂I. Its own record lists a doubt.", "r²SCAN+rVV10": 3.25, "HSE06-D3(BJ)": 3.28, "rev-vdW-DF2": 2.51, "RPBE": 0.63, "ωB97M-V": 3.21}, {"member": "Me₂amd", "note": "[Al with 1 Me₂amd] → [vacancy] + AlF₂(Me₂amd). With 1 Me₂amd, 1 of the surface's own O has changed site. That state's energy includes this, on which the methods can differ much. With 1 Me₂amd, the Al atom has moved 2.5 Å from its site, and is already partly removed. Its own record lists a doubt.", "r²SCAN+rVV10": 2.5, "HSE06-D3(BJ)": 2.33, "rev-vdW-DF2": 2.03, "RPBE": 0.71, "ωB97M-V": 2.46}, {"member": "NH₂", "note": "[Al with 1 NH₂] → [vacancy] + AlF₂(NH₂). Its own record lists a doubt.", "r²SCAN+rVV10": 4.91, "HSE06-D3(BJ)": 4.77, "rev-vdW-DF2": 4.11, "RPBE": 2.38, "ωB97M-V": 4.77}, {"member": "NMe₂", "note": "[Al with 1 NMe₂] → [vacancy] + AlF₂(NMe₂). Its own record lists a doubt.", "r²SCAN+rVV10": 3.75, "HSE06-D3(BJ)": 3.61, "rev-vdW-DF2": 2.88, "RPBE": 0.59, "ωB97M-V": 3.67}, {"member": "OCH₃", "note": "[Al with 1 OCH₃] → [vacancy] + AlF₂(OCH₃). Its own record lists a doubt.", "r²SCAN+rVV10": 5.18, "HSE06-D3(BJ)": 4.98, "rev-vdW-DF2": 4.34, "RPBE": 2.48, "ωB97M-V": 5.05}, {"member": "OH", "note": "[Al with 1 OH] → [vacancy] + AlF₂(OH). Its own record lists a doubt.", "r²SCAN+rVV10": 5.02, "HSE06-D3(BJ)": 4.81, "rev-vdW-DF2": 4.18, "RPBE": 2.5, "ωB97M-V": 4.86}, {"member": "OiPr", "note": "[Al with 1 OiPr] → [vacancy] + AlF₂(OiPr). Its own record lists a doubt.", "r²SCAN+rVV10": 5.06, "HSE06-D3(BJ)": 4.89, "rev-vdW-DF2": 4.2, "RPBE": 2.05, "ωB97M-V": 4.97}, {"member": "SCH₃", "note": "[Al with 1 SCH₃] → [vacancy] + AlF₂(SCH₃). Its own record lists a doubt.", "r²SCAN+rVV10": 3.9, "HSE06-D3(BJ)": 3.87, "rev-vdW-DF2": 3.13, "RPBE": 1.15, "ωB97M-V": 3.82}, {"member": "acac", "note": "[Al with 1 acac] → [vacancy] + AlF₂(acac). Its own record lists a doubt.", "r²SCAN+rVV10": 2.45, "HSE06-D3(BJ)": 2.41, "rev-vdW-DF2": 1.78, "RPBE": -0.23, "ωB97M-V": 2.51}, {"member": "acnac", "note": "[Al with 1 acnac] → [vacancy] + AlF₂(acnac). With 1 acnac, 1 of the surface's own O has changed site. That state's energy includes this, on which the methods can differ much. With 1 acnac, the Al atom has moved 2.5 Å from its site, and is already partly removed. Its own record lists a doubt.", "r²SCAN+rVV10": 2.33, "HSE06-D3(BJ)": 2.14, "rev-vdW-DF2": 1.85, "RPBE": 0.56, "ωB97M-V": 2.28}, {"member": "dmae", "note": "[Al with 1 dmae] → [vacancy] + AlF₂(dmae). Its own record lists a doubt.", "r²SCAN+rVV10": 3.85, "HSE06-D3(BJ)": 3.75, "rev-vdW-DF2": 3.13, "RPBE": 1.03, "ωB97M-V": 3.83}, {"member": "hfac", "note": "[Al with 1 hfac] → [vacancy] + AlF₂(hfac). Its own record lists a doubt.", "r²SCAN+rVV10": 2.46, "HSE06-D3(BJ)": 2.35, "rev-vdW-DF2": 1.7, "RPBE": -0.48, "ωB97M-V": 2.55}], "agreement": {"margin": 0.03, "all methods but RPBE": {"on_each_member's_sign": {"agree": 20, "disagree": 0}, "on_each_pair's_order": {"agree": 171, "disagree": 8, "too_close_to_tell": 11}}, "all methods": {"on_each_member's_sign": {"agree": 18, "disagree": 2}, "on_each_pair's_order": {"agree": 156, "disagree": 23, "too_close_to_tell": 11}}, "HSE06-D3(BJ) against r²SCAN+rVV10": {"on_each_member's_sign": {"agree": 20, "disagree": 0}, "on_each_pair's_order": {"agree": 179, "disagree": 2, "too_close_to_tell": 9}, "mean_difference": -0.132, "mean_absolute_difference_as_percent_of_the_mean_size": 3.6, "mean_absolute_difference_in_changes_between_members_as_percent_of_their_mean_size": 7.2}, "rev-vdW-DF2 against r²SCAN+rVV10": {"on_each_member's_sign": {"agree": 20, "disagree": 0}, "on_each_pair's_order": {"agree": 176, "disagree": 3, "too_close_to_tell": 11}, "mean_difference": -0.75, "mean_absolute_difference_as_percent_of_the_mean_size": 20.0, "mean_absolute_difference_in_changes_between_members_as_percent_of_their_mean_size": 10.7}, "ωB97M-V against r²SCAN+rVV10": {"on_each_member's_sign": {"agree": 20, "disagree": 0}, "on_each_pair's_order": {"agree": 179, "disagree": 2, "too_close_to_tell": 9}, "mean_difference": -0.0785, "mean_absolute_difference_as_percent_of_the_mean_size": 2.5, "mean_absolute_difference_in_changes_between_members_as_percent_of_their_mean_size": 7.9}, "RPBE against r²SCAN+rVV10": {"on_each_member's_sign": {"agree": 18, "disagree": 2}, "on_each_pair's_order": {"agree": 161, "disagree": 16, "too_close_to_tell": 13}, "mean_difference": -2.6, "mean_absolute_difference_as_percent_of_the_mean_size": 69.4, "mean_absolute_difference_in_changes_between_members_as_percent_of_their_mean_size": 38.2}}}, {"quantity": "the energy of the whole removal from this site, in eV", "methods_and_checks": ["A model of a step in thermal atomic layer etching. Materials and reagents are varied systematically, so this pair needn't be a known or workable etch. Each value is the energy of its equation's right side less the left, so a large positive one is a very unfavourable step. What isn't in square brackets is a gas. Each gas is the one written molecule, though some would condense or form dimers, as those of Al and Ga do strongly. Plane-wave PAW DFT, with no zero-point terms. Learned potentials proposed the structures, r²SCAN+rVV10 converged them, and any other method is a single point on those. RPBE has no dispersion term, so can put a state that dispersion binds, as it does a large adsorbed molecule, far too high. This sort missed our check against the temperatures at which chlorosilanes and TiCl₄ begin to etch fluoride powders, which tests only an order. Over 17 cases, the energy of an atom's whole removal from one flat face in r²SCAN+rVV10 put 28 of 38 like pairs (74%) in the measured order, where the mark was 75% and chance gives 50%. Those cases rest on seven slabs, and no other ligand or sort of surface was tested. With two or more ligands on the atom, one search alone can miss a far lower form. "], "members": [{"member": "Br", "note": "[surface] + HBr → [vacancy] + AlF₂Br + HF. Its own record lists a doubt.", "r²SCAN+rVV10": 5.07, "HSE06-D3(BJ)": 4.74, "rev-vdW-DF2": 4.25, "RPBE": 2.64, "ωB97M-V": 4.88}, {"member": "CF₃COO", "note": "[surface] + CF₃COOH → [vacancy] + AlF₂(CF₃COO) + HF. Its own record lists a doubt.", "r²SCAN+rVV10": 4.62, "HSE06-D3(BJ)": 4.37, "rev-vdW-DF2": 3.85, "RPBE": 2.37, "ωB97M-V": 4.46}, {"member": "CH₃", "note": "[surface] + CH₄ → [vacancy] + AlF₂(CH₃) + HF. Its own record lists a doubt.", "r²SCAN+rVV10": 6.62, "HSE06-D3(BJ)": 6.23, "rev-vdW-DF2": 5.68, "RPBE": 4.08, "ωB97M-V": 6.36}, {"member": "CH₃COO", "note": "[surface] + CH₃COOH → [vacancy] + AlF₂(CH₃COO) + HF. Its own record lists a doubt.", "r²SCAN+rVV10": 4.36, "HSE06-D3(BJ)": 4.11, "rev-vdW-DF2": 3.6, "RPBE": 2.14, "ωB97M-V": 4.19}, {"member": "Cl", "note": "[surface] + HCl → [vacancy] + AlF₂Cl + HF. Its own record lists a doubt.", "r²SCAN+rVV10": 5.07, "HSE06-D3(BJ)": 4.76, "rev-vdW-DF2": 4.24, "RPBE": 2.64, "ωB97M-V": 4.88}, {"member": "C₂H₅", "note": "[surface] + C₂H₆ → [vacancy] + AlF₂(C₂H₅) + HF. Its own record lists a doubt.", "r²SCAN+rVV10": 6.73, "HSE06-D3(BJ)": 6.33, "rev-vdW-DF2": 5.76, "RPBE": 4.19, "ωB97M-V": 6.46}, {"member": "H", "note": "[surface] + H₂ → [vacancy] + AlHF₂ + HF. Its own record lists a doubt.", "r²SCAN+rVV10": 6.48, "HSE06-D3(BJ)": 6.05, "rev-vdW-DF2": 5.52, "RPBE": 3.87, "ωB97M-V": 6.18}, {"member": "HCOO", "note": "[surface] + HCOOH → [vacancy] + AlF₂(HCOO) + HF. Its own record lists a doubt.", "r²SCAN+rVV10": 4.5, "HSE06-D3(BJ)": 4.26, "rev-vdW-DF2": 3.75, "RPBE": 2.28, "ωB97M-V": 4.33}, {"member": "I", "note": "[surface] + HI → [vacancy] + AlF₂I + HF. Its own record lists a doubt.", "r²SCAN+rVV10": 5.18, "HSE06-D3(BJ)": 4.82, "rev-vdW-DF2": 4.35, "RPBE": 2.72, "ωB97M-V": 4.99}, {"member": "Me₂amd", "note": "[surface] + H(Me₂amd) → [vacancy] + AlF₂(Me₂amd) + HF. Its own record lists a doubt.", "r²SCAN+rVV10": 4.44, "HSE06-D3(BJ)": 4.12, "rev-vdW-DF2": 3.65, "RPBE": 2.19, "ωB97M-V": 4.27}, {"member": "NH₂", "note": "[surface] + NH₃ → [vacancy] + AlF₂(NH₂) + HF. Its own record lists a doubt.", "r²SCAN+rVV10": 5.72, "HSE06-D3(BJ)": 5.4, "rev-vdW-DF2": 4.83, "RPBE": 3.3, "ωB97M-V": 5.49}, {"member": "NMe₂", "note": "[surface] + HNMe₂ → [vacancy] + AlF₂(NMe₂) + HF. Its own record lists a doubt.", "r²SCAN+rVV10": 5.75, "HSE06-D3(BJ)": 5.43, "rev-vdW-DF2": 4.85, "RPBE": 3.37, "ωB97M-V": 5.53}, {"member": "OCH₃", "note": "[surface] + CH₃OH → [vacancy] + AlF₂(OCH₃) + HF. Its own record lists a doubt.", "r²SCAN+rVV10": 5.34, "HSE06-D3(BJ)": 5.06, "rev-vdW-DF2": 4.47, "RPBE": 2.96, "ωB97M-V": 5.13}, {"member": "OH", "note": "[surface] + H₂O → [vacancy] + AlF₂(OH) + HF. Its own record lists a doubt.", "r²SCAN+rVV10": 5.31, "HSE06-D3(BJ)": 5.03, "rev-vdW-DF2": 4.44, "RPBE": 2.91, "ωB97M-V": 5.1}, {"member": "OiPr", "note": "[surface] + iPrOH → [vacancy] + AlF₂(OiPr) + HF. Its own record lists a doubt.", "r²SCAN+rVV10": 5.32, "HSE06-D3(BJ)": 5.04, "rev-vdW-DF2": 4.46, "RPBE": 2.98, "ωB97M-V": 5.11}, {"member": "SCH₃", "note": "[surface] + CH₃SH → [vacancy] + AlF₂(SCH₃) + HF. Its own record lists a doubt.", "r²SCAN+rVV10": 5.58, "HSE06-D3(BJ)": 5.23, "rev-vdW-DF2": 4.71, "RPBE": 3.12, "ωB97M-V": 5.4}, {"member": "acac", "note": "[surface] + Hacac → [vacancy] + AlF₂(acac) + HF. Its own record lists a doubt.", "r²SCAN+rVV10": 3.66, "HSE06-D3(BJ)": 3.41, "rev-vdW-DF2": 2.97, "RPBE": 1.56, "ωB97M-V": 3.46}, {"member": "acnac", "note": "[surface] + Hacnac → [vacancy] + AlF₂(acnac) + HF. Its own record lists a doubt.", "r²SCAN+rVV10": 3.78, "HSE06-D3(BJ)": 3.51, "rev-vdW-DF2": 3.06, "RPBE": 1.66, "ωB97M-V": 3.6}, {"member": "dmae", "note": "[surface] + Hdmae → [vacancy] + AlF₂(dmae) + HF. Its own record lists a doubt.", "r²SCAN+rVV10": 3.95, "HSE06-D3(BJ)": 3.72, "rev-vdW-DF2": 3.23, "RPBE": 1.93, "ωB97M-V": 3.77}, {"member": "hfac", "note": "[surface] + Hhfac → [vacancy] + AlF₂(hfac) + HF. Its own record lists a doubt.", "r²SCAN+rVV10": 3.91, "HSE06-D3(BJ)": 3.67, "rev-vdW-DF2": 3.2, "RPBE": 1.8, "ωB97M-V": 3.74}], "agreement": {"margin": 0.03, "all methods but RPBE": {"on_each_member's_sign": {"agree": 20, "disagree": 0}, "on_each_pair's_order": {"agree": 183, "disagree": 0, "too_close_to_tell": 7}}, "all methods": {"on_each_member's_sign": {"agree": 20, "disagree": 0}, "on_each_pair's_order": {"agree": 183, "disagree": 0, "too_close_to_tell": 7}}, "HSE06-D3(BJ) against r²SCAN+rVV10": {"on_each_member's_sign": {"agree": 20, "disagree": 0}, "on_each_pair's_order": {"agree": 184, "disagree": 0, "too_close_to_tell": 6}, "mean_difference": -0.305, "mean_absolute_difference_as_percent_of_the_mean_size": 6.0, "mean_absolute_difference_in_changes_between_members_as_percent_of_their_mean_size": 6.2}, "rev-vdW-DF2 against r²SCAN+rVV10": {"on_each_member's_sign": {"agree": 20, "disagree": 0}, "on_each_pair's_order": {"agree": 184, "disagree": 0, "too_close_to_tell": 6}, "mean_difference": -0.826, "mean_absolute_difference_as_percent_of_the_mean_size": 16.3, "mean_absolute_difference_in_changes_between_members_as_percent_of_their_mean_size": 9.3}, "ωB97M-V against r²SCAN+rVV10": {"on_each_member's_sign": {"agree": 20, "disagree": 0}, "on_each_pair's_order": {"agree": 184, "disagree": 0, "too_close_to_tell": 6}, "mean_difference": -0.203, "mean_absolute_difference_as_percent_of_the_mean_size": 4.0, "mean_absolute_difference_in_changes_between_members_as_percent_of_their_mean_size": 3.8}, "RPBE against r²SCAN+rVV10": {"on_each_member's_sign": {"agree": 20, "disagree": 0}, "on_each_pair's_order": {"agree": 185, "disagree": 0, "too_close_to_tell": 5}, "mean_difference": -2.33, "mean_absolute_difference_as_percent_of_the_mean_size": 46.0, "mean_absolute_difference_in_changes_between_members_as_percent_of_their_mean_size": 17.8}}}]}